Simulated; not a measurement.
{"formula": "Na2BiInCl6", "space_group": "R3", "property": "orbital make-up of the electronic states", "method": {"name": "r²SCAN+rVV10, with Löwdin's projections of the states", "program": "our DFT code", "known_error": "In our tests on 61 crystals, our DFT code and VASP agreed within 0.05 eV on a centre and 1 point on a share nine times in ten, but another choice of orbitals often changes a share by 10 to 60% of itself, and typically moves a centre by 0.1 eV, or by 0.3 for an early metal's d and 0.7 for a metal's p."}, "notes": ["Our DFT code projects the states on free atoms' orbitals, made orthogonal by Löwdin's method, and our own script averages over energy, so counts and shares are approximate.", "A shell's centre is the mean energy of the middle 80% of its filled states, over all its element's atoms, and its marks are the means around their 10% and 90% points. Its count includes its share of the bonds, so a formally empty shell has one too.", "Energies are from the valence-band top, and states are counted down to −17 eV. A shell may have gaps between its marks, so its centre is a mean and needn't be a level. Weight in a distant band can pull a mark far out, and the centre too.", "The shares of the highest filled and the lowest empty state are means over any states that are degenerate with them. Those within 0.3 eV can differ, since a flatter band nearby can outweigh that state.", "The rest of the states lies in shells that aren't named, such as most elements' outer s, or in no orbital, as between the atoms. Most metals' empty p shells aren't projected on, so their neighbours' counts and shares take in part of that weight.", "These states are calculated without spin–orbit coupling, which would split Bi 6p and In 5p.", "The remaining notes are on the crystal's structure and ground state.", "Without spin–orbit coupling, the gap in r²SCAN+rVV10 of a compound of Pb, Bi or Po can be far wider than the real one, as it is in PbTe and Bi₂Te₃.", "With spin–orbit coupling a gap in r²SCAN+rVV10 is usually too narrow, so it needn't be nearer the real one than the gap without."], "values": {"filled_shells": {"Bi 6s": {"electrons_per_atom": 2.0, "centre_eV": -9.71, "lower_mark_eV": -13.4, "upper_mark_eV": -2.8}, "Bi 6p": {"electrons_per_atom": 1.8, "centre_eV": null, "lower_mark_eV": null, "upper_mark_eV": -3.3}, "In 5s": {"electrons_per_atom": 1.9, "centre_eV": -1.72, "lower_mark_eV": -4.5, "upper_mark_eV": 0.0}, "In 5p": {"electrons_per_atom": 0.7, "centre_eV": null, "lower_mark_eV": null, "upper_mark_eV": -2.1}, "Cl 3p": {"electrons_per_atom": 5.5, "centre_eV": -2.52, "lower_mark_eV": -4.0, "upper_mark_eV": -1.6}}, "shares_within_0.3_eV_of_the_valence_band_top_percent": {"In 5s": 52, "Cl 3p": 43, "Bi 6p": 2, "Bi 6s": 1, "the rest": 2}, "shares_within_0.3_eV_of_the_conduction_band_bottom_percent": {"Bi 6p": 54, "Cl 3p": 19, "In 5p": 16, "the rest": 11}, "shares_of_the_highest_filled_state_percent": {"Cl 3p": 48, "In 5s": 42, "Bi 6s": 4, "In 5p": 2, "Bi 6p": 1, "the rest": 3}, "shares_of_the_lowest_empty_state_percent": {"Bi 6p": 52, "In 5p": 18, "Cl 3p": 16, "the rest": 14}}, "structure": {"cell": {"a": 7.153, "c": 19.02}, "sites": [["Na", "3a", 0, 0, 0], ["Na", "3a", 0, 0, 0.4824], ["Bi", "3a", 0, 0, 0.6805], ["In", "3a", 0, 0, 0.2023], ["Cl", "9b", 0.0144, 0.3459, 0.7509], ["Cl", "9b", 0.0212, 0.6025, 0.2548]], "relaxed_in": "r²SCAN+rVV10", "starting_structure": "a calculated one from the Alexandria database"}, "ground_state": {"method": "r²SCAN+rVV10", "program": "our DFT code", "energy_above_hull_meV_per_atom": 75, "magnetic_order": "none"}, "notes_on_the_results": {"notes": ["Part of Bi 6p lies far down, among the s bands, which pull its lower mark down to −14.8 eV, and can pull its centre too, which comes out at −5.23 eV, so neither is given as a value.", "Part of In 5p lies far down, among the s bands, which pull its lower mark down to −14.9 eV, and can pull its centre too, which comes out at −5.07 eV, so neither is given as a value."]}, "run_times": {"this_property": ["Our DFT code, r²SCAN+rVV10 single point with density of states (10 atoms, 5×5×5 k-mesh, 10×10×10 k-mesh for the density of states): 24 s on 16 vCPUs (AMD EPYC)."]}}